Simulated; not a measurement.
{"formula": "YbFe4Al8", "space_group": "I4/mmm", "property": "electric field gradients and quadrupole couplings", "method": {"name": "r²SCAN", "program": "dft", "known_error": "In our tests on 74 crystals, none a known magnet or with a U, 83 quadrupole couplings lay typically 10% from the measured ones, but small ones can be far off, and in four salts with nearly degenerate d orbitals Fe's Mössbauer splittings were mostly 1.6 to 3 times too large."}, "notes": ["The gradients are for atoms at rest. Vzz is the tensor's principal value of largest size. A coupling is the size of eQVzz/h, for the isotope's tabulated quadrupole moment Q (Stone, IAEA, INDC(NDS)-0833, 2021). A site's number counts its element's sites in the structure's order.", "Spin–orbit coupling is left out, which can move the gradients at and beside Yb. In our tests it moved some heavy elements' by next to nothing, and Bi's in Bi₂Se₃ by over half.", "The gradients are those of the magnetic state, whose order, uneven filling of the orbitals or slight distortion can give a site a gradient or an asymmetry that the structure's symmetry forbids. Where it makes a site's atoms differ, the largest is given. An NQR line leaves out the hyperfine field of that order, which would split it.", "The remaining notes are on the crystal's structure and ground state.", "r²SCAN binds trivalent Yb too weakly, by about 0.6 eV for each Yb atom beyond its usual error, and divalent YbCl₂ by 0.4, in our tests against measurement. It also puts Yb's filled 4f levels too high, which narrows the gap of a compound of divalent Yb or closes it.", "r²SCAN can give a metal moments that are too large, or that the real one lacks, and can choose the wrong order."], "caution": "Some of these results are doubtful; see the notes after them.", "structure": {"cell": {"a": 8.706, "c": 4.998}, "sites": [["Yb", "2a", 0, 0, 0], ["Fe", "8f", 0.25, 0.25, 0.25], ["Al", "8i", 0.3394, 0, 0], ["Al", "8j", 0.277, 0.5, 0]], "relaxed_in": "r²SCAN", "starting_structure": "a calculated one from the Materials Project"}, "values": {"sites": {"Yb": {"Vzz_1e21_V_per_m2": null}, "Fe": {"Vzz_1e21_V_per_m2": -2.36, "asymmetry": 0.39}, "Al1": {"Vzz_1e21_V_per_m2": -2.32, "asymmetry": 0.36, "Vzz_axis": "at right angles to c", "isotope": "27Al", "quadrupole_coupling_size_MHz": 8.22, "highest_NQR_line_MHz": 2.41}, "Al2": {"Vzz_1e21_V_per_m2": 3.0, "asymmetry": 0.85, "Vzz_axis": "at right angles to c", "isotope": "27Al", "quadrupole_coupling_size_MHz": 10.6, "highest_NQR_line_MHz": 2.88}}}, "ground_state": {"method": "r²SCAN", "program": "dft", "energy_above_hull_meV_per_atom": 0, "magnetic_order": "ferromagnetic"}, "notes_on_the_results": {"notes": ["In 10²¹ V/m², Vzz comes out as +10.1 (asymmetry 0.00) at Yb. That isn't given as a value, since the f shell may be partly filled, and this calculation can't be relied on for which of its orbitals are filled.", "By Löwdin's projections, Al1's p orbital along the axis of Vzz holds 0.86 electrons, and the two across it 0.71 each on average; Al2's p orbital along the axis of Vzz holds 0.67 electrons, and the two across it 0.84 each on average. These counts move charge from anions to cations, so they compare only between sites with like neighbours, and to about 0.03 electron. In our tests an imbalance of under 0.2 electron followed the gradient poorly.", "At Fe, a coarser mesh of k-points may change the gradient by up to a quarter, or by 0.04 × 10²¹ V/m² where it is small.", "Where the asymmetry is near 1, Vzz's sign and axis say little.", "The remaining notes are on the crystal's structure and ground state.", "Spin–orbit coupling takes the ground state's density of states at the Fermi level from 0.54 to 0.68 per eV per atom."]}, "run_times": {"this_property": ["r²SCAN single point with electric field gradients, 2 runs (13 atoms, spin-polarised): 65 s (500 k-points) and 99 s (1,215 k-points) on 16 vCPUs (AMD EPYC).", "r²SCAN single point (13 atoms, 640 k-points, spin-polarised): 57 s on 16 vCPUs (AMD EPYC).", "Together these used 59 vCPU-minutes."]}}